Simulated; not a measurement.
{"reaction": "Si(NEtMe)4 + HF → SiF(NEtMe)3 + HNEtMe", "what": "Exchange of NEtMe in tetrakis(ethylmethylamino)silane with HF, in the gas", "ligands": {"NEtMe": "ethylmethylamido"}, "about": "Each species is calculated as one uncharged molecule in vacuum, in its lowest form found, whatever its form in a real solid, liquid or vapour. Molecules are chosen to fill series, and some have never been made.", "series": ["Exchange of NEtMe in M(NEtMe)4 with HF, in the gas", "Exchange of X in SiX4 with HF, in the gas", "Exchange of NEtMe in Si(NEtMe)4 with a co-reactant, in the gas"], "method": {"program": "The DFT code, in Gaussian basis sets, with all electrons and scalar relativity (X2C).", "structures": "Shapes, conformers and spins were searched with the learned potential OrbMol-v2. The lowest few of each spin were then relaxed in PBE0-D3(BJ), which also gave the harmonic vibrations. That used x2c-TZVPPall on C and H, and the energies' basis on other atoms.", "energies": "Single points on those structures, each with a search for lower electronic states, in x2c-TZVPPall (quadruple zeta from K on) with added diffuse functions, and with no counterpoise correction. Open shells are unrestricted, and so is a singlet where that lowers it. Each species has the spin that is lowest in ωB97M-V, which is the main method. ωB97M(2) is a double hybrid.", "thermal_terms": "An ideal gas at 1 bar, of rigid rotors with PBE0-D3(BJ)'s unscaled harmonic vibrations. The entropy of modes under about 100 cm⁻¹ is damped by Grimme's formula. Only one conformer counts, so entropies and free energies of floppy molecules are rough. All the methods share these terms, and the spin–orbit shift.", "charges_and_bond_orders": "Intrinsic charges and spin populations come from the DFT code's own form of intrinsic atomic orbitals, and bond orders are Wiberg–Mayer indices in similar orbitals.", "spin_orbit_coupling": "Only degenerate radicals' first-order lowering is counted, from their PBE0 orbitals, or for a free atom from the DFT code's built-in PBE atom."}, "check_against_measurements": "This reaction counts as unchecked, as the check had too few cases like it. On 30 measured exchange enthalpies (nearly all the mean, per ligand, of replacing all of a centre's halides, methyls or hydrides with HF or water), ωB97M-V is off by a mean of 5 kJ/mol (11%), and passes the marks that were set beforehand.", "check_of_the_search": "Of 139 random reactions that were searched again, with 2.5 times the effort and other random starts, 0 of 263 species and 2 of 32 saddles came out over 4 kJ/mol lower. The largest fall in a barrier was 41 kJ/mol (13%). The reaction enthalpies moved by a mean of 0.1 kJ/mol (0.04%). That leaves out 1 whose repeat hadn't ended.", "products_less_reactants": {"enthalpy_at_298_K_kJ_per_mol": {"ωB97M-V": -90.0, "PBE0-D3(BJ)": -87.3, "r²SCAN-D4": -98.9, "ωB97M(2)": -89.8}, "agreement": "The 4 values agree on its sign. They span 12 kJ/mol, or 13% of ωB97M-V's.", "no_value": {"CCSD(T)": "A run failed, or lacked memory."}, "its_parts_kJ_per_mol": {"ωB97M-V electronic energy": -94.4, "spin–orbit shift": 0.0, "PBE0-D3(BJ) zero-point energy": 7.6, "heating to 298 K": -3.2}, "PBE0-D3(BJ)_entropy_at_298_K_J_per_mol_K": 50, "ωB97M-V_Gibbs_energy_at_1_bar_kJ_per_mol": {"298 K": -105, "500 K": -115, "700 K": -125}, "D3(BJ)_dispersion's_part_of_PBE0's_value_kJ_per_mol": 26.4}, "barrier": {"path": "One step, in the reactant's spin, in which one molecule of the co-reactant binds to the centre, and passes a hydrogen to the leaving ligand's donor atom. No other mechanism was searched, and one may be faster. Any complex of the two reactants isn't calculated here. Where a Lewis acid meets a base such as NH3 or H2O, the barrier from their complex can be higher by 100 kJ/mol or more.", "search": "It's the lowest found in 48 tries with the learned potential OrbMol-v2, refined in PBE0-D3(BJ). Only the potential's own saddle, which lies close by, was followed downhill to both sides.", "check_against_measurements": "This kind of step is unchecked, as the check had no such case. A check on 9 measured activation energies (of β-hydride elimination from alkyls of B, Al and Ga, and of the decay of SiH4, Si2H6 and GeH4) missed its marks, as only 5 gave a saddle in PBE0. With ωB97M-V added for such saddles, 9 of the same cases give one, and ωB97M-V is off by a mean of 10 kJ/mol (6.3%), and most on Si2H6, whose saddle lies under its products. Its changes between like molecules are 83% off, and too few are clear for a verdict.", "from_the_separate_reactants_to_the_saddle_without_tunnelling": {"enthalpy_at_298_K_kJ_per_mol": {"ωB97M-V": 31.0, "PBE0-D3(BJ)": 37.3, "r²SCAN-D4": 24.6, "ωB97M(2)": 32.7}, "agreement": "The 4 values agree on its sign. They span 13 kJ/mol, or 41% of ωB97M-V's.", "its_parts_kJ_per_mol": {"ωB97M-V electronic energy": 23.4, "spin–orbit shift": 0.0, "PBE0-D3(BJ) zero-point energy": 14.9, "heating to 298 K": -7.3}, "PBE0-D3(BJ)_entropy_at_298_K_J_per_mol_K": -165, "ωB97M-V_Gibbs_energy_at_1_bar_kJ_per_mol": {"298 K": 80, "500 K": 114, "700 K": 147}, "D3(BJ)_dispersion's_part_of_PBE0's_value_kJ_per_mol": -8.8}, "saddle_in_PBE0-D3(BJ)": {"imaginary_wavenumber_cm⁻¹": 214, "breaking": [{"bond": "F–H", "length_Å": 1.431, "order": 0.17}, {"bond": "Si–N", "length_Å": 1.908, "order": 0.54}], "forming": [{"bond": "N–H", "length_Å": 1.072, "order": 0.66}, {"bond": "Si–F", "length_Å": 2.277, "order": 0.17}], "moving_hydrogen's_intrinsic_charge_e": 0.36, "centre's_intrinsic_charge_e": 1.48, "atoms_Å": "Si 0.000 0.000 0.000; C 2.421 2.376 2.174; C 2.113 1.659 0.869; N 0.699 1.486 0.614; C 0.029 2.747 0.400; H 2.005 1.837 3.029; H 2.009 3.387 2.184; H 3.500 2.460 2.318; H 2.575 2.231 0.046; H 2.592 0.681 0.862; H -0.257 3.253 1.332; H -0.869 2.623 -0.203; H 0.674 3.446 -0.152; C 0.758 -3.677 0.656; C 1.336 -2.406 0.058; N 0.984 -1.180 0.751; C 1.414 -1.136 2.123; H 1.051 -4.537 0.049; H -0.329 -3.614 0.668; H 1.123 -3.857 1.669; H 1.000 -2.319 -0.975; H 2.434 -2.482 0.033; H 0.909 -1.885 2.746; H 1.214 -0.157 2.555; H 2.494 -1.322 2.206; C 2.281 0.302 -2.645; C 0.994 1.042 -2.315; N -0.029 0.202 -1.707; C -0.739 -0.568 -2.711; H 2.098 -0.548 -3.305; H 2.747 -0.077 -1.732; H 2.994 0.964 -3.142; H 1.225 1.878 -1.657; H 0.574 1.476 -3.231; H -1.196 0.113 -3.440; H -0.069 -1.236 -3.266; H -1.502 -1.182 -2.248; C -4.112 0.301 0.107; C -2.753 0.965 0.040; N -1.729 0.199 0.784; C -1.744 0.453 2.223; H -4.841 0.883 -0.459; H -4.479 0.220 1.132; H -4.064 -0.700 -0.323; H -2.790 1.977 0.449; H -2.421 1.039 -0.996; H -1.333 1.438 2.438; H -2.763 0.391 2.607; H -1.138 -0.297 2.729; F -1.357 -1.790 -0.371; H -1.903 -0.831 0.540"}}, "rates": {"method": "Transition-state theory for this one path, with no tunnelling or recrossing, for a free precursor molecule in 100 Pa of the co-reactant. It's capped where the step or its reverse would outrun the collisions of hard spheres 5 Å across. Where the two bind by over about 90 kJ/mol, most of the precursor can be held as their complex, and reacts more slowly than this. It's the forward rate alone, in the high-pressure limit, so a small molecule at a reactor's pressure can be far slower, and a surface far faster. The rates aren't checked against measurements, and an error of 10 kJ/mol changes one 8-fold at 300 °C. The methods share their entropies, whose error can be tenfold too, and isn't in the spread.", "200 °C": {"log10_of_the_rate_per_s": {"ωB97M-V": -2.0, "PBE0-D3(BJ)": -2.7, "r²SCAN-D4": -1.3, "ωB97M(2)": -2.2}, "spread_across_methods_in_powers_of_ten": 1.4, "in_ωB97M-V": {"set_by": "the saddle", "ΔH_kJ_per_mol": 29, "log10_of_the_prefactor_of_exp(−ΔH/RT)_per_s": 1.2}}, "300 °C": {"log10_of_the_rate_per_s": {"ωB97M-V": -1.4, "PBE0-D3(BJ)": -2.0, "r²SCAN-D4": -0.8, "ωB97M(2)": -1.5}, "spread_across_methods_in_powers_of_ten": 1.2, "in_ωB97M-V": {"set_by": "the saddle", "ΔH_kJ_per_mol": 28, "log10_of_the_prefactor_of_exp(−ΔH/RT)_per_s": 1.2}}, "400 °C": {"log10_of_the_rate_per_s": {"ωB97M-V": -0.9, "PBE0-D3(BJ)": -1.4, "r²SCAN-D4": -0.4, "ωB97M(2)": -1.0}, "spread_across_methods_in_powers_of_ten": 1.0, "in_ωB97M-V": {"set_by": "the saddle", "ΔH_kJ_per_mol": 28, "log10_of_the_prefactor_of_exp(−ΔH/RT)_per_s": 1.3}}}, "species": [{"species": "Si(NEtMe)4", "name": "tetrakis(ethylmethylamino)silane", "formula": "C12H32N4Si", "spin": "singlet", "starts_relaxed": {"by the learned potential": 64, "by DFT, until clearly higher": 2}, "in_PBE0-D3(BJ)": {"bonds_to_the_centre": [{"ligand": "NEtMe", "count": 4, "distances_Å": {"Si–N": 1.722}, "bond_order": 0.81, "relaxed_force_constant_N_per_m": 411, "ligand's_intrinsic_charge_e": -0.37}], "angles_degrees": {"N–Si–N": [105, 111, 112, 113]}, "centre's_charge_e": {"intrinsic": 1.47, "Bader": 3.15}, "dipole_moment_D": 0.13, "highest_filled_level_eV": -5.83, "orbital_gap_eV": 5.61, "zero_point_energy_kJ_per_mol": 1172.4, "entropy_at_298_K_J_per_mol_K": 665, "strongest_harmonic_infrared_bands_[cm⁻¹,km/mol]": [[1042, 451], [1234, 172], [2976, 196], [2994, 247], [3121, 273]], "atoms_Å": "Si 0.000 0.000 0.000; C 3.568 0.760 -0.291; C 2.563 0.658 0.847; N 1.226 1.096 0.512; C 1.072 2.528 0.452; H 3.644 1.781 -0.671; H 3.271 0.114 -1.120; H 4.563 0.454 0.040; H 2.513 -0.376 1.191; H 2.921 1.249 1.702; H 1.352 2.992 1.407; H 0.033 2.784 0.246; H 1.689 2.995 -0.328; C 0.644 -1.891 3.062; C -0.278 -2.043 1.860; N 0.283 -1.585 0.608; C 1.258 -2.476 0.031; H 0.168 -2.276 3.966; H 0.889 -0.840 3.227; H 1.579 -2.437 2.923; H -1.203 -1.494 2.045; H -0.564 -3.098 1.752; H 2.144 -2.617 0.664; H 1.600 -2.085 -0.928; H 0.825 -3.470 -0.146; C 1.264 0.567 -3.686; C 0.257 0.911 -2.601; N -0.050 -0.187 -1.712; C -0.742 -1.285 -2.341; H 0.896 -0.217 -4.349; H 2.202 0.225 -3.245; H 1.475 1.444 -4.301; H 0.650 1.737 -2.007; H -0.666 1.283 -3.076; H -1.644 -0.949 -2.874; H -0.112 -1.811 -3.068; H -1.049 -2.012 -1.589; C -3.600 -0.603 0.291; C -2.716 0.560 -0.136; N -1.471 0.669 0.592; C -1.604 1.199 1.926; H -4.530 -0.615 -0.281; H -3.863 -0.541 1.349; H -3.087 -1.554 0.127; H -3.273 1.501 -0.021; H -2.487 0.467 -1.199; H -2.073 2.192 1.909; H -2.211 0.564 2.585; H -0.621 1.301 2.386"}}, {"species": "HF", "name": "hydrogen fluoride", "formula": "HF", "smiles": "F", "spin": "singlet"}, {"species": "SiF(NEtMe)3", "name": "tris(ethylmethylamino)fluorosilane", "formula": "C9H24FN3Si", "spin": "singlet", "starts_relaxed": {"by the learned potential": 48, "by DFT, until clearly higher": 2}, "in_PBE0-D3(BJ)": {"bonds_to_the_centre": [{"ligand": "F", "count": 1, "distances_Å": {"Si–F": 1.612}, "bond_order": 0.61, "relaxed_force_constant_N_per_m": 461, "ligand's_intrinsic_charge_e": -0.57}, {"ligand": "NEtMe", "count": 3, "distances_Å": {"Si–N": 1.702}, "bond_order": 0.84, "relaxed_force_constant_N_per_m": 456, "ligand's_intrinsic_charge_e": -0.35}], "angles_degrees": {"F–Si–N": [107], "N–Si–N": [112]}, "centre's_charge_e": {"intrinsic": 1.63, "Bader": 3.2}, "dipole_moment_D": 1.86, "highest_filled_level_eV": -6.36, "orbital_gap_eV": 6.12, "zero_point_energy_kJ_per_mol": 887.0, "entropy_at_298_K_J_per_mol_K": 580, "strongest_harmonic_infrared_bands_[cm⁻¹,km/mol]": [[1049, 333], [1238, 237], [2996, 443], [3040, 159], [3123, 251]], "atoms_Å": "Si 0.000 0.000 0.000; F -0.496 -1.484 -0.386; C -1.028 3.566 -0.520; C -1.653 2.239 -0.115; N -1.072 1.082 -0.759; C -1.411 0.922 -2.154; H 0.028 3.597 -0.242; H -1.535 4.396 -0.023; H -1.098 3.734 -1.596; H -1.558 2.114 0.965; H -2.729 2.263 -0.335; H -2.499 0.903 -2.291; H -1.015 -0.021 -2.533; H -1.010 1.725 -2.785; C 2.980 2.218 -0.487; C 2.087 1.300 -1.308; N 1.590 0.149 -0.589; C 2.567 -0.882 -0.331; H 2.431 2.638 0.358; H 3.851 1.690 -0.094; H 3.346 3.046 -1.099; H 1.233 1.869 -1.677; H 2.639 0.953 -2.193; H 3.365 -0.553 0.347; H 3.040 -1.216 -1.263; H 2.089 -1.750 0.125; C 0.671 2.068 3.051; C 0.974 0.675 2.521; N -0.070 0.108 1.697; C -1.250 -0.320 2.411; H 1.484 2.421 3.690; H -0.245 2.085 3.645; H 0.553 2.778 2.230; H 1.164 -0.001 3.366; H 1.893 0.708 1.934; H -1.941 -0.822 1.732; H -0.990 -1.032 3.204; H -1.792 0.513 2.877"}}, {"species": "HNEtMe", "name": "ethylmethylamine", "formula": "C3H9N", "smiles": "CCNC", "spin": "singlet"}], "run_times": ["search over shapes, conformers and spins, with the learned potential OrbMol-v2, 4 runs (2 to 49 atoms): 10 to 679 s each on 4 vCPUs (AMD EPYC).", "PBE0-D3(BJ) relaxations and vibrations, in the DFT code, 2 runs (38 to 49 atoms): 301 to 747 s each on 16 vCPUs (AMD EPYC).", "single points in four functionals, with PBE0's charges and bond orders, in the DFT code, 2 runs (38 to 49 atoms): 215 to 417 s each on 16 vCPUs (AMD EPYC).", "PBE0-D3(BJ) relaxations and vibrations, in the DFT code, 2 runs (2 to 13 atoms): 4 to 25 s each on 4 vCPUs (AMD EPYC).", "single points in four functionals, with PBE0's charges and bond orders, in the DFT code, 2 runs (2 to 13 atoms): 9 to 39 s each on 4 vCPUs (AMD EPYC).", "CCSD(T), not tried on CPUs once it had given no value on a GPU: 2 s on 4 vCPUs (AMD EPYC).", "CCSD(T) in a triple-zeta basis, and MP2 in a quadruple-zeta one, in the DFT code (2 atoms): 3 s on 4 vCPUs (AMD EPYC).", "CCSD(T) in a triple-zeta basis, and MP2 in a quadruple-zeta one, in the DFT code (38 atoms): 86 s on one H200.", "CCSD(T) in a triple-zeta basis, and MP2 in a quadruple-zeta one, in the DFT code (13 atoms): 26 s on 8 vCPUs (AMD EPYC).", "search for the saddle point, with the learned potential OrbMol-v2 (51 atoms): 5,171 s on 4 vCPUs (AMD EPYC).", "PBE0-D3(BJ) saddle search and vibrations, in the DFT code (51 atoms): 355 s on 32 vCPUs (AMD EPYC).", "single points in four functionals, with PBE0's charges and bond orders, in the DFT code (51 atoms): 235 s on 32 vCPUs (AMD EPYC)."]}